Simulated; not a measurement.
{"property": "core-level binding energies and their shifts (XPS)", "surface": "bare W(110)", "species": "Ru(dmbd)(CO)3 (tricarbonyl(2,3-dimethylbutadiene)ruthenium), after a reaction on the surface. It is split into C8H10O2Ru (bonded to the surface's W) and CO (bonded to the surface's W). Within the adsorbate 1 Ru–C bond opened.", "structure_from": "r²SCAN+rVV10 in our DFT code relaxed it, after a search with a learned potential. That search was for the whole adsorbate and met this product on the way, so other products may lie lower, and the barrier to it wasn't calculated. In that functional it lies at -6.02 eV from the clean slab and the free adsorbate.", "series": ["Core levels of the products of the adsorption of compounds of Ru on bare W(110), changing the ligands", "Core levels of the products of the adsorption of Ru(dmbd)(CO)3 on the close-packed faces of bare metals, changing the metal", "Core levels of the products of the adsorption of Ru(dmbd)(CO)3 on the metals, nitrides and oxides that meet in selective deposition, changing the surface"], "slab": "The slab was cut from the bulk crystal, with 4 atomic layers. The lowest 2 are held at the bulk's places. Here its cell has 64 W, Ru, 9 C, 10 H and 3 O in all, on 1.13 nm², which makes 0.88 of the added species per nm².", "definition": "A binding energy is the energy that takes one electron out of that atom's core shell, with the other electrons relaxed and the nuclei held, as in the main line of an X-ray photoelectron spectrum (XPS). It counts from the Fermi level. For a shift from a gas, the clean face's work function is added. A shift is this line less the other, so that a positive one is a higher binding energy. Its initial-state part is the change in the depth of the shell's Kohn–Sham level without a hole, and its final-state part is the rest, which is negative where the hole is better screened. Satellites, multiplets and vibrations are left out.", "method": "Plane-wave PAW DFT in VASP 6.6.1, in r²SCAN, RPBE and PBEsol, all on that one structure, with a cutoff of 450 eV, real-space projectors, Gaussian smearing of 0.15 eV, a Γ-centred 3×3 mesh, and the Coulomb kernel cut off across the vacuum. The PAW files are W_sv_GW, Ru, C, H and O. Each energy is the difference of two self-consistent total energies, with and without the hole (ΔSCF). The hole is spherical and has no spin, and the rest of the core is frozen. The runs have no spin. The electron goes to the Fermi level. Our own classical correction, for a charge and its mirror image with the calculated dipole, takes out the repulsion of the hole's periodic images. Charges are Bader's, from critic2, and count the hole's own. They're only a rough guide to a shift, since a hole makes its atom's basin swell, and the border between two atoms of one element moves easily. So a species' gain of Bader electrons overstates what the hole draws from the slab, most of all where its atom is bonded to the surface. A bond here is a distance within about 0.4 Å of the sum of two covalent radii.", "scale": "The calculation gives only differences, so each functional is made to match one measured line of each element, which no shift depends on: Ru 3d5/2 at 280 eV from the Fermi level in ruthenium (as given by the X-Ray Data Booklet); O 1s at 539.9 eV in H2O gas (as given by Ozaki et al., 2016); C 1s at 290.84 eV in CH4 gas (as given by Wang and Chong, 2025); W 4f7/2 at 31.4 eV from the Fermi level in tungsten (as given by the X-Ray Data Booklet).", "known_errors": "Our lab check was on faces of metals, clean and with atoms or small molecules. r²SCAN missed 19 measured shifts of the substrate's own top atoms by 0.07 eV on average, or 20% of their mean size (RPBE by 0.06 eV and PBEsol by 0.06 eV), and by 0.1 at most, and had the right sign in 15 of the 15 of 0.2 eV or more. It missed 34 binding energies by 0.20 eV on average, or 0.05% (RPBE by 0.26 eV and PBEsol by 0.27 eV), and by 0.7 at most. In a change of those from one species or surface to another it missed by 0.29 eV, or 23% of the changes' mean size. That met our own marks. It had no case like this one, with such a species on this sort of substrate, so these values' errors may be larger. A transition metal's own line in a compound is less sure: r²SCAN missed 6 measured shifts of Ti, Cr, Fe and Co between gases by 0.45 eV on average, or 18% (HSE06 by 0.30 eV). The scale of Ru is set in a metallic crystal, and carries over to other materials less well. On such scales r²SCAN's binding energies of gases were off from measurements by -0.1 to +0.1 eV for Sn, -1.2 to -0.3 eV for Ti, -1.1 to -0.3 eV for Cr, +0.3 to +0.4 eV for Fe and +0.2 to +0.9 eV for Co (at most 0.3%), and no other element was tested. A distance between such a line and another element's has that error too, and shifts between like compounds should be surer. On the molecules by which we chose the PAW files, r²SCAN's shifts differed on average from those of all-electron PySCF, whose whole core relaxes, by 0.34 eV for Ru (5%; 3 molecules; 0.07 eV in the final-state part alone), 0.03 eV for O (2%; 8 molecules; 0.05 eV in the final-state part alone), 0.05 eV for C (1%; 10 molecules; 0.03 eV in the final-state part alone) and 0.07 eV for W (1%; 4 molecules; 0.03 eV in the final-state part alone). In tests on Al, Cu or Ru, a line moved by 0.02 eV on average and 0.07 at most with the holes twice as far apart, at the same coverage (6 holes, in PBEsol); by 0.01 eV on average and 0.02 at most with a finer k-mesh (6 holes, in PBEsol); by 0.04 eV on average and 0.14 at most with a cutoff of 600 eV and exact projectors (6 holes, in r²SCAN). At the top of a tall species the holes' distance moved one by 0.11 eV. No thicker slab of a metal was tested. No shift of a surface species from a free molecule was checked against measurements, and such a one also has the error of the face's vacuum level. The lines are for this coverage, and include the field of the species in the other cells. In three PBEsol tests outside metals, a quarter of the coverage moved a line by 0.14 to 0.37 eV, or 14 to 27% of the species' change to the vacuum level. A line also depends on its structure: bonds 0.02 Å shorter moved one molecule's Hf 4f by 0.22 eV.", "not_calculated": "The lines of 3 further sorts of atom in or beside the species.", "substrate": {"about": "Its own lines are of a hole in a supercell of 64 atoms of the bulk crystal, at the slab's calculated lattice. The scales' crystals have lattices of their own, so even a pure metal's line can differ a little from the one that sets its scale.", "binding_energy_eV": {"W 4f7/2": {"r²SCAN": 31.39, "RPBE": 31.39, "PBEsol": 31.39}}, "clean_face's_work_function_eV": {"r²SCAN": 4.92, "RPBE": 4.68, "PBEsol": 4.92}, "work_function_with_the_species_in_r²SCAN_eV": 4.29}, "lines": [{"line": "Ru 3d5/2", "atom": "Ru1", "which_is": "Ru in C8H10O2Ru, bonded to 6 C, and to 2 W of the surface", "atoms_like_it_with_itself": 1, "bond_lengths_ang": {"C": [2.03, 2.1, 2.21, 2.22, 2.24, 2.25], "surface W": [2.53, 2.75]}, "height_over_the_clean_face's_outermost_heavy_atom_ang": 2.1, "binding_energy_eV": {"r²SCAN": 280.4, "RPBE": 280.36, "PBEsol": 280.3}, "shifts": [{"from": "free Ru(dmbd)(CO)3's Ru bonded to 7 C", "eV": {"r²SCAN": -2.09, "RPBE": -2.17, "PBEsol": -2.0}, "initial-state_part_in_r²SCAN_eV": 0.48, "final-state_part_in_r²SCAN_eV": -2.57}], "in_r²SCAN": {"bader_charge_without_and_with_the_hole_e": [0.34, -0.02], "species'_gain_of_bader_electrons_with_the_hole": 0.99, "correction_for_the_hole's_images_already_included_eV": 0.0}}, {"line": "O 1s", "atom": "O2", "which_is": "O in C8H10O2Ru, bonded to C, and to 2 W of the surface", "atoms_like_it_with_itself": 1, "bond_lengths_ang": {"C": [1.38], "surface W": [2.11, 2.36]}, "height_over_the_clean_face's_outermost_heavy_atom_ang": 1.8, "binding_energy_eV": {"r²SCAN": 531.24, "RPBE": 531.3, "PBEsol": 531.49}, "shifts": [{"from": "free Ru(dmbd)(CO)3's O bonded to C", "eV": {"r²SCAN": -3.01, "RPBE": -3.0, "PBEsol": -2.78}, "initial-state_part_in_r²SCAN_eV": 0.09, "final-state_part_in_r²SCAN_eV": -3.1}], "in_r²SCAN": {"bader_charge_without_and_with_the_hole_e": [-1.14, -0.76], "species'_gain_of_bader_electrons_with_the_hole": 0.81, "correction_for_the_hole's_images_already_included_eV": 0.0}}, {"line": "C 1s", "atom": "C3", "which_is": "C in C8H10O2Ru, bonded to O and Ru, and to 3 W of the surface", "atoms_like_it_with_itself": 1, "bond_lengths_ang": {"O": [1.38], "Ru": [2.1], "surface W": [2.05, 2.29, 2.33]}, "height_over_the_clean_face's_outermost_heavy_atom_ang": 1.4, "binding_energy_eV": {"r²SCAN": 284.37, "RPBE": 284.45, "PBEsol": 284.67}, "shifts": [{"from": "free Ru(dmbd)(CO)3's C bonded to O and Ru", "eV": {"r²SCAN": -3.72, "RPBE": -3.57, "PBEsol": -3.42}, "initial-state_part_in_r²SCAN_eV": -0.23, "final-state_part_in_r²SCAN_eV": -3.49}], "in_r²SCAN": {"bader_charge_without_and_with_the_hole_e": [-0.22, -0.73], "species'_gain_of_bader_electrons_with_the_hole": 1.06, "correction_for_the_hole's_images_already_included_eV": 0.0}}, {"line": "C 1s", "atom": "C4", "which_is": "C in C8H10O2Ru, bonded to O and Ru, and to 3 W of the surface", "atoms_like_it_with_itself": 1, "bond_lengths_ang": {"O": [1.31], "Ru": [2.03], "surface W": [2.19, 2.21, 2.33]}, "height_over_the_clean_face's_outermost_heavy_atom_ang": 1.6, "binding_energy_eV": {"r²SCAN": 284.84, "RPBE": 284.88, "PBEsol": 285.09}, "shifts": [{"from": "free Ru(dmbd)(CO)3's C bonded to O and Ru", "eV": {"r²SCAN": -3.25, "RPBE": -3.13, "PBEsol": -3.0}, "initial-state_part_in_r²SCAN_eV": 0.16, "final-state_part_in_r²SCAN_eV": -3.41}], "in_r²SCAN": {"bader_charge_without_and_with_the_hole_e": [0.03, -0.57], "species'_gain_of_bader_electrons_with_the_hole": 1.05, "correction_for_the_hole's_images_already_included_eV": 0.0}}, {"line": "O 1s", "atom": "O5", "which_is": "O in C8H10O2Ru, bonded to C, and to W of the surface", "atoms_like_it_with_itself": 1, "bond_lengths_ang": {"C": [1.31], "surface W": [2.09]}, "height_over_the_clean_face's_outermost_heavy_atom_ang": 2.1, "binding_energy_eV": {"r²SCAN": 530.8, "RPBE": 530.83, "PBEsol": 530.99}, "shifts": [{"from": "free Ru(dmbd)(CO)3's O bonded to C", "eV": {"r²SCAN": -3.45, "RPBE": -3.47, "PBEsol": -3.27}, "initial-state_part_in_r²SCAN_eV": -0.41, "final-state_part_in_r²SCAN_eV": -3.04}], "in_r²SCAN": {"bader_charge_without_and_with_the_hole_e": [-1.15, -0.76], "species'_gain_of_bader_electrons_with_the_hole": 0.83, "correction_for_the_hole's_images_already_included_eV": 0.0}}, {"line": "C 1s", "atom": "C6", "which_is": "C in CO, bonded to O, and to 3 W of the surface", "atoms_like_it_with_itself": 1, "bond_lengths_ang": {"O": [1.18], "surface W": [2.01, 2.49, 2.58]}, "height_over_the_clean_face's_outermost_heavy_atom_ang": 1.7, "binding_energy_eV": {"r²SCAN": 285.26, "RPBE": 285.17, "PBEsol": 285.38}, "shifts": [{"from": "free Ru(dmbd)(CO)3's C bonded to O and Ru", "eV": {"r²SCAN": -2.83, "RPBE": -2.85, "PBEsol": -2.71}, "initial-state_part_in_r²SCAN_eV": 0.21, "final-state_part_in_r²SCAN_eV": -3.04}], "in_r²SCAN": {"bader_charge_without_and_with_the_hole_e": [0.48, -0.2], "species'_gain_of_bader_electrons_with_the_hole": 1.1, "correction_for_the_hole's_images_already_included_eV": 0.0}}, {"line": "O 1s", "atom": "O7", "which_is": "O in CO, bonded to C", "atoms_like_it_with_itself": 1, "bond_lengths_ang": {"C": [1.18]}, "height_over_the_clean_face's_outermost_heavy_atom_ang": 2.8, "binding_energy_eV": {"r²SCAN": 531.03, "RPBE": 531.0, "PBEsol": 531.1}, "shifts": [{"from": "free Ru(dmbd)(CO)3's O bonded to C", "eV": {"r²SCAN": -3.22, "RPBE": -3.3, "PBEsol": -3.16}, "initial-state_part_in_r²SCAN_eV": -0.12, "final-state_part_in_r²SCAN_eV": -3.1}], "in_r²SCAN": {"bader_charge_without_and_with_the_hole_e": [-1.14, -0.76], "species'_gain_of_bader_electrons_with_the_hole": 0.98, "correction_for_the_hole's_images_already_included_eV": 0.0}}, {"line": "C 1s", "atom": "C8", "which_is": "C in C8H10O2Ru, bonded to 2 H, C and Ru", "atoms_like_it_with_itself": 2, "bond_lengths_ang": {"H": [1.08, 1.08], "C": [1.41], "Ru": [2.21]}, "height_over_the_clean_face's_outermost_heavy_atom_ang": 4.1, "doubt": "The hole draws much of an electron from the slab, although it lies over 4 Å above the surface. That state may be weak in a spectrum, whose main line would then lie higher.", "binding_energy_eV": {"r²SCAN": 283.71, "RPBE": 283.77, "PBEsol": 283.84}, "shifts": [{"from": "free Ru(dmbd)(CO)3's C bonded to 2 H, C and Ru", "eV": {"r²SCAN": -1.2, "RPBE": -1.3, "PBEsol": -1.2}, "initial-state_part_in_r²SCAN_eV": 0.76, "final-state_part_in_r²SCAN_eV": -1.96}], "in_r²SCAN": {"bader_charge_without_and_with_the_hole_e": [-0.15, -1.2], "species'_gain_of_bader_electrons_with_the_hole": 0.88, "range_of_the_like_atoms'_initial-state_shifts_from_this_one_eV": [0.0, 0.17], "correction_for_the_hole's_images_already_included_eV": -0.05}}, {"line": "C 1s", "atom": "C9", "which_is": "C in C8H10O2Ru, bonded to 3 C and Ru", "atoms_like_it_with_itself": 2, "bond_lengths_ang": {"C": [1.41, 1.44, 1.5], "Ru": [2.22]}, "height_over_the_clean_face's_outermost_heavy_atom_ang": 4.2, "doubt": "The hole draws much of an electron from the slab, although it lies over 4 Å above the surface. That state may be weak in a spectrum, whose main line would then lie higher.", "binding_energy_eV": {"r²SCAN": 284.77, "RPBE": 284.77, "PBEsol": 284.89}, "shifts": [{"from": "free Ru(dmbd)(CO)3's C bonded to 3 C and Ru", "eV": {"r²SCAN": -1.34, "RPBE": -1.44, "PBEsol": -1.34}, "initial-state_part_in_r²SCAN_eV": 0.58, "final-state_part_in_r²SCAN_eV": -1.92}], "in_r²SCAN": {"bader_charge_without_and_with_the_hole_e": [-0.12, -1.22], "species'_gain_of_bader_electrons_with_the_hole": 0.85, "range_of_the_like_atoms'_initial-state_shifts_from_this_one_eV": [0.0, 0.06], "correction_for_the_hole's_images_already_included_eV": -0.04}}, {"line": "W 4f7/2", "atom": "W10", "which_is": "surface W bonded to 10 W, and to 2 C and Ru of the species", "atoms_like_it_with_itself": 1, "bond_lengths_ang": {"W": "2.63 to 3.30", "species C": [2.19, 2.29], "species Ru": [2.53]}, "height_over_the_clean_face's_outermost_heavy_atom_ang": 0.0, "binding_energy_eV": {"r²SCAN": 31.21, "RPBE": 31.21, "PBEsol": 31.21}, "shifts": [{"from": "the substrate's own line", "eV": {"r²SCAN": -0.18, "RPBE": -0.18, "PBEsol": -0.18}, "initial-state_part_in_r²SCAN_eV": -0.13, "final-state_part_in_r²SCAN_eV": -0.05}], "in_r²SCAN": {"bader_charge_without_and_with_the_hole_e": [0.47, -0.13], "correction_for_the_hole's_images_already_included_eV": 0.0}}, {"line": "W 4f7/2", "atom": "W11", "which_is": "surface W bonded to 10 W, and to 2 C of the species", "atoms_like_it_with_itself": 1, "bond_lengths_ang": {"W": "2.75 to 3.23", "species C": [2.01, 2.21]}, "height_over_the_clean_face's_outermost_heavy_atom_ang": 0.2, "binding_energy_eV": {"r²SCAN": 31.22, "RPBE": 31.23, "PBEsol": 31.23}, "shifts": [{"from": "the substrate's own line", "eV": {"r²SCAN": -0.17, "RPBE": -0.16, "PBEsol": -0.17}, "initial-state_part_in_r²SCAN_eV": -0.15, "final-state_part_in_r²SCAN_eV": -0.02}], "in_r²SCAN": {"bader_charge_without_and_with_the_hole_e": [0.55, -0.03], "correction_for_the_hole's_images_already_included_eV": 0.0}}, {"line": "W 4f7/2", "atom": "W12", "which_is": "surface W bonded to 10 W, and to O and C of the species", "atoms_like_it_with_itself": 2, "bond_lengths_ang": {"W": "2.63 to 3.35", "species O": [2.11], "species C": [2.33]}, "height_over_the_clean_face's_outermost_heavy_atom_ang": 0.0, "binding_energy_eV": {"r²SCAN": 31.54, "RPBE": 31.52, "PBEsol": 31.52}, "shifts": [{"from": "the substrate's own line", "eV": {"r²SCAN": 0.15, "RPBE": 0.13, "PBEsol": 0.13}, "initial-state_part_in_r²SCAN_eV": 0.27, "final-state_part_in_r²SCAN_eV": -0.12}], "in_r²SCAN": {"bader_charge_without_and_with_the_hole_e": [0.35, -0.21], "range_of_the_like_atoms'_initial-state_shifts_from_this_one_eV": [0.0, 0.12], "correction_for_the_hole's_images_already_included_eV": 0.0}}, {"line": "W 4f7/2", "atom": "W13", "which_is": "surface W bonded to 10 W, and to C of the species", "atoms_like_it_with_itself": 3, "bond_lengths_ang": {"W": "2.65 to 3.17", "species C": [2.49]}, "height_over_the_clean_face's_outermost_heavy_atom_ang": 0.0, "binding_energy_eV": {"r²SCAN": 31.09, "RPBE": 31.1, "PBEsol": 31.12}, "shifts": [{"from": "the substrate's own line", "eV": {"r²SCAN": -0.3, "RPBE": -0.29, "PBEsol": -0.27}, "initial-state_part_in_r²SCAN_eV": -0.14, "final-state_part_in_r²SCAN_eV": -0.16}], "in_r²SCAN": {"bader_charge_without_and_with_the_hole_e": [0.07, -0.5], "range_of_the_like_atoms'_initial-state_shifts_from_this_one_eV": [-0.24, 0.03], "correction_for_the_hole's_images_already_included_eV": 0.0}}], "agreement_of_the_functionals": {"shifts_whose_sign_they_agree_on": 13, "shifts_whose_sign_they_disagree_on": 0, "their_mean_span": "0.13 eV, or 7% of the shifts' mean size"}, "clean_face's_top_atoms'_binding_energies_in_r²SCAN_eV": ["W bonded to 10 W, 0.0 Å deep: 31.16", "W bonded to 14 W, 2.2 Å deep: 31.40"], "structure": {"about": "In Å, with z along the outward normal. The atoms with lines are numbered, and the rest of the species and the slab's nearest atoms follow.", "cell_ang": [[10.951, 0.0, 0.0], [-3.65, 10.325, 0.0], [0.0, 0.0, 23.0]], "atoms": ["Ru1 0.00 0.00 0.00", "O2 3.29 -0.02 -0.31", "C3 1.97 -0.13 -0.71", "C4 -0.56 1.89 -0.48", "O5 -0.47 3.07 0.07", "C6 -3.21 1.87 -0.36", "O7 -3.64 2.20 0.69", "C8 -0.27 0.80 2.04", "C9 0.57 -0.34 2.11", "W10 0.73 1.18 -2.11", "W11 -2.11 1.16 -1.88", "W12 3.36 1.21 -2.02", "W13 -4.86 1.17 -2.09", "C -1.27 -1.53 1.04", "C 0.04 -1.57 1.60", "C 0.85 -2.83 1.59", "C 1.97 -0.24 2.64", "H -1.63 -2.46 0.58", "H -2.06 -0.93 1.47", "H 0.38 -3.59 0.95", "H 1.87 -2.68 1.25", "H 0.89 -3.23 2.61", "H 2.67 -0.89 2.11", "H 1.98 -0.51 3.70", "H 2.33 0.79 2.55", "H 0.17 1.76 2.25", "H -1.34 0.74 2.22", "W 1.44 -1.54 -2.11", "W -0.27 3.71 -1.91", "W 4.25 -1.40 -1.97", "W -3.09 3.77 -2.09", "W -3.93 2.43 -4.23", "W 1.53 2.49 -4.27", "W -5.81 -0.12 -4.21", "W -0.33 -0.15 -4.22", "W 2.45 3.76 -2.12", "W 4.27 2.47 -4.27", "W -5.80 3.74 -2.10", "W -3.99 -1.42 -2.09", "W -1.25 -1.45 -1.97", "W 2.44 -0.13 -4.25", "W -1.19 2.44 -4.22", "W -3.04 -0.15 -4.24", "W -3.98 6.30 -2.12", "W -3.07 -3.99 -2.09"]}, "run_times": ["the ground state of a slab in VASP, in PBEsol and then RPBE and then r²SCAN (87 atoms): 4,136 s on 16 vCPUs (AMD EPYC).", "a core hole of a slab in VASP, in PBEsol and then RPBE and then r²SCAN, 13 runs (87 atoms): 3,493 to 10,042 s each on 16 vCPUs (AMD EPYC, Intel Xeon)."]}